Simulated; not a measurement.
{"formula": "C3H10N10O2", "space_group": "P-1", "property": "Bader charges", "method": {"name": "r²SCAN+rVV10, with Bader's analysis of the density", "program": "our DFT code", "known_error": "In our tests on over 100 crystals, our DFT code's and VASP's mean charges of an element differed by 0.01 e in the median, and by about 0.3 e at most, in perchlorates, where our DFT code's match a calculation with all the electrons."}, "notes": ["Sites are numbered by element in the order of the structure's list, and are given only where an element's atoms differ by 0.05 e or more.", "A Bader charge is not an oxidation state: in a salt it's usually smaller, and in an alloy it also counts how the atoms share the space.", "Our own script averages the atoms' charges, and gives any maximum of the density on a bond between two like atoms of a non-metal or metalloid to those atoms.", "The remaining notes are on the crystal's structure and ground state.", "In a crystal of molecules, the gap in r²SCAN+rVV10 was typically 35 to 45% narrower than by G₀W₀ in our tests."], "structure": {"cell": {"a": 3.606, "b": 8.427, "c": 14.058, "alpha": 91.41, "beta": 93.23, "gamma": 96.71}, "sites": [["C", "2i", 0.037, 0.2544, 0.1816], ["C", "2i", 0.3858, 0.3601, 0.6448], ["C", "2i", 0.4077, 0.78, 0.0449], ["H", "2i", 0.1511, 0.2162, 0.4478], ["H", "2i", 0.2305, 0.8035, 0.4932], ["H", "2i", 0.1834, 0.5306, 0.5633], ["H", "2i", 0.1996, 0.8184, 0.0908], ["H", "2i", 0.2659, 0.5779, 0.238], ["H", "2i", 0.2753, 0.1234, 0.609], ["H", "2i", 0.3469, 0.7817, 0.2665], ["H", "2i", 0.3736, 0.1206, 0.9608], ["H", "2i", 0.4725, 0.6021, 0.6634], ["H", "2i", 0.5209, 0.6749, 0.0723], ["O", "2i", 0.1162, 0.9604, 0.2383], ["O", "2i", 0.4357, 0.0615, 0.3672], ["N", "2i", 0.0241, 0.5913, 0.8321], ["N", "2i", 0.0254, 0.2606, 0.5044], ["N", "2i", 0.0954, 0.8402, 0.8936], ["N", "2i", 0.1961, 0.5878, 0.9162], ["N", "2i", 0.2253, 0.2263, 0.2657], ["N", "2i", 0.2345, 0.7355, 0.9511], ["N", "2i", 0.2367, 0.2356, 0.5881], ["N", "2i", 0.2563, 0.0791, 0.2881], ["N", "2i", 0.3436, 0.5083, 0.6217], ["N", "2i", 0.4258, 0.6703, 0.275]], "relaxed_in": "r²SCAN+rVV10", "starting_structure": "a measured one from the Crystallography Open Database"}, "values": {"mean_charges_e": {"C": 1.21, "H": 0.36, "O": -0.59, "N": -0.61}, "charges_of_unlike_sites_e": {"C1": 1.5, "C2": 1.83, "C3": 0.3, "H1": 0.43, "H2": 0.41, "H3": 0.48, "H4": 0.09, "H5": 0.51, "H6": 0.49, "H7": 0.5, "H8": 0.1, "H9": 0.51, "H10": 0.11, "O1": -0.56, "O2": -0.63, "N1": -0.64, "N2": -0.72, "N3": -0.64, "N4": -0.06, "N5": -0.66, "N6": -0.35, "N7": -0.94, "N8": 0.61, "N9": -1.34, "N10": -1.33}, "mean_basin_volumes_Å3": {"C": 6.3, "H": 3.7, "O": 15.5, "N": 12.5}}, "ground_state": {"method": "r²SCAN+rVV10", "program": "our DFT code", "energy_above_hull_meV_per_atom": 324, "magnetic_order": "none"}, "notes_on_the_results": {"notes": ["The remaining notes are on the crystal's structure and ground state.", "Its volume ends 6% smaller than in the measured structure from which it began. The calculation leaves out thermal and zero-point expansion."]}, "run_times": {"this_property": ["Our DFT code, r²SCAN+rVV10 single point with Bader charges (50 atoms, 96 k-points): 26 s on 16 vCPUs (Intel Xeon)."]}}